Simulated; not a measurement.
{"formula": "SrMgUO5", "space_group": "C2/c", "property": "relaxed structure and formation energy", "method": {"name": "r²SCAN", "program": "dft", "known_error": "On compounds of Pa to Cm in our tests, with or without rVV10, it missed over 50 measured formation enthalpies by 0.07 to 0.08 eV per atom and 147 volumes by 2.2% on average. Its competing phases and elements may have used any of our builds. Put on one zero, their energies agreed within 0.13 meV per atom in nine of ten, but about one magnetic run in fifty ended in another state."}, "notes": ["A learned potential took the relaxation's first steps, and DFT finished it. No distortion of lower symmetry was looked for, except any that an order of spins or orbitals brings, so the crystal may be unstable against one.", "The values with spin–orbit coupling rest on a further run, with no atom moved. All the others leave it out. With Pa to Cm we haven't tested the coupling's effect on the formation energy against measurement, and it can differ much between functionals and between programs.", "The hull is built from a list of measured and predicted phases of these elements, in the same method. Most of those were relaxed by a learned potential and then loosely by DFT, which in a few left the potential's cell as it was.", "In our tests the cohesive energies of Th to Cm missed by up to 1 eV per atom.", "A label such as O1 counts that element's sites, in the structure's order.", "Our list of phases has no other structure of this formula, so none was compared.", "Uranium has no stable isotope, so this crystal is radioactive.", "Where empty 5f levels set the gap, that in r²SCAN can be far narrower than a hybrid functional's, and we haven't tested it against measurement.", "With spin–orbit coupling a gap in r²SCAN is usually too narrow, so it needn't be nearer the real one than the gap without."], "structure": {"cell": {"a": 7.145, "b": 9.673, "c": 7.989, "beta": 115.26}, "sites": [["Sr", "4e", 0, 0.3306, 0.25], ["Mg", "4e", 0, 0.6873, 0.25], ["U", "4a", 0, 0, 0], ["O", "4e", 0, 0.0768, 0.25], ["O", "8f", 0.0989, 0.1984, 0.6019], ["O", "8f", 0.1985, 0.4492, 0.9097]], "relaxed_in": "r²SCAN", "before_relaxation": {"source": "a calculated one from the Alexandria database", "space_group": "C2/c", "cell": {"a": 7.266, "b": 9.738, "c": 8.082, "beta": 115.95}, "sites": [["Sr", "4e", 0, 0.3285, 0.25], ["Mg", "4e", 0, 0.6877, 0.25], ["U", "4a", 0, 0, 0], ["O", "4e", 0, 0.074, 0.25], ["O", "8f", 0.096, 0.1994, 0.5994], ["O", "8f", 0.1998, 0.4507, 0.9054]]}}, "values": {"formation_energy_eV_per_atom": -3.252, "energy_above_hull_meV_per_atom": 79, "cohesive_energy_eV_per_atom": 6.15, "band_gap_eV": 2.36, "gap_is_direct": true, "least_direct_gap_eV": 2.36, "density_g_per_cm3": 5.72, "volume_Å3_per_atom": 15.6, "magnetic_order": "none", "formation_energy_with_spin_orbit_eV_per_atom": -3.286, "band_gap_with_spin_orbit_eV": 2.06, "least_direct_gap_with_spin_orbit_eV": 2.06, "dimensions_of_bonding": 3, "is_polar": false, "nearest_neighbours_Å": {"Mg–O": 1.96, "U–O": 2.02, "Sr–O": 2.46}, "neighbours": {"Sr": "7 O at 2.46 to 2.89 Å", "Mg": "4 O at 1.96 Å [MgO₄ tetrahedron, angles 95 to 115°]", "U": "6 O (2 at 2.02, 2 at 2.09 and 2 at 2.13 Å) [UO₆ octahedron, angles 85 to 95°]", "O1": "2 U at 2.13 Å (139° apart) and 1 Sr at 2.46 Å", "O2": "1 Mg at 1.96 Å, 1 U at 2.09 Å and 2 Sr at 2.61 and 2.89 Å", "O3": "1 Mg at 1.96 Å, 1 U at 2.02 Å and 1 Sr at 2.58 Å"}, "shortest_distances_of_other_pairs_Å": {"Sr–Mg": 3.45, "Mg–U": 3.62, "Sr–U": 3.65, "U–U": 3.99}, "lowest_mixture_of_other_formulas": [{"formula": "SrUO4", "space_group": "R-3m", "share_of_atoms": 0.75, "formation_energy_eV_per_atom": -3.451, "structure_is_from": "the Materials Project"}, {"formula": "MgO", "space_group": "Fm-3m", "share_of_atoms": 0.25, "formation_energy_eV_per_atom": -2.973, "structure_is_from": "the Materials Project"}], "energy_above_that_mixture_meV_per_atom": 79}, "notes_on_the_results": {"notes": ["Through its 7 O, Sr shares edges with 2 Sr, 1 Mg and 4 U, and corners with 4 Mg. Through its 4 O, Mg shares an edge with 1 Sr, and corners with 4 Sr and 4 U. Through its 6 O, U shares edges with 4 Sr, and corners with 4 Mg and 2 U (U–O–U 139°).", "The formation energy is relative to fcc Sr (ferromagnetic in r²SCAN, unlike the real metal; the moments lower that metal by about 8 meV per Sr atom), hcp Mg, α-U and O₂ molecules.", "No moments survive from a start with parallel spins.", "The band gap is direct, at the zone-boundary point k = (0, 1, 0). The conduction bands are as low at the zone-boundary point k = (0.5, 0.5, 0), to within 0.01 eV. Here k is in the reciprocal axes of the conventional cell."]}, "run_times": {"relaxation_and_ground_state": ["The learned potential PET-OMat, first guess at the structure, which DFT may not use (16 atoms): 13 s on 4 vCPUs (Intel Xeon).", "r²SCAN single point, 2 runs (16 atoms): 10 s (30 k-points) and 20 s (45 k-points, spin-polarised) on 4 vCPUs (Intel Xeon).", "r²SCAN single point (16 atoms, 180 k-points): 30 s on 16 vCPUs (Intel Xeon).", "r²SCAN relaxation (16 atoms, 45 k-points, 9 steps): 31 s on 16 vCPUs (Intel Xeon).", "r²SCAN single point with band energies, 2 runs (16 atoms, 45 k-points): 10 s (bands at 108 k-points) and 11 s (bands at 42 k-points) on 16 vCPUs (Intel Xeon).", "r²SCAN single point with band energies (16 atoms, 45 k-points, bands at 33 k-points): 21 s on 4 vCPUs (Intel Xeon).", "r²SCAN+SOC single point with band energies, 2 runs (16 atoms, 30 k-points): 11 s (bands at 10 k-points) and 16 s (with a search for the band edges over many further k-points) on 16 vCPUs.", "Together these used 33 vCPU-minutes."]}}